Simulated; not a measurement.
{"formula": "Mg3Ag6Al2", "space_group": "P-1", "property": "plasma frequency and Fermi velocity", "method": {"name": "r²SCAN", "program": "The DFT code and BoltzTraP2 26.3.1", "known_error": "In our tests on 28 metals, its plasma frequencies missed the measured ones by 13% in the median and were mostly too high, most of all in the magnets Fe and FeSn, at 1.7 and 2.6 times the measured."}, "notes": ["BoltzTraP2 interpolated the bands from 11936 irreducible k-points. The sums over the Fermi surface are at 300 K, without spin–orbit coupling. The plasma frequency is Drude's, unscreened. All electrons are taken to have one mean free path λ, which isn't calculated. Correlations that make electrons heavier are left out."], "values": {"plasma_frequency_eV": 5.61, "rms_fermi_velocity_1e5_m_per_s": 9.32, "resistivity_times_mean_free_path_1e-16_ohm_m2": 15.6, "lowest_plasma_frequency_eV": 4.93, "highest_plasma_frequency_eV": 6.19, "resistivity_times_mean_free_path_along_best_axis_1e-16_ohm_m2": 13.0, "resistivity_times_mean_free_path_along_worst_axis_1e-16_ohm_m2": 19.3}, "structure": {"cell": {"a": 4.928, "b": 5.394, "c": 8.035, "alpha": 89.72, "beta": 91.63, "gamma": 114.04}, "sites": [["Mg", "1a", 0, 0, 0], ["Mg", "2i", 0.0239, 0.1983, 0.6303], ["Ag", "2i", 0.0863, 0.3513, 0.2728], ["Ag", "2i", 0.4496, 0.7347, 0.5485], ["Ag", "2i", 0.4976, 0.8746, 0.1784], ["Al", "2i", 0.3848, 0.6002, 0.8796]], "relaxed_in": "r²SCAN", "starting_structure": "a calculated one from the Alexandria database"}, "ground_state": {"method": "r²SCAN", "program": "dft", "energy_above_hull_meV_per_atom": 67, "magnetic_order": "none"}, "notes_on_the_results": {"notes": ["The plasma frequency is 6.19 eV at 2° from [1−10], 5.65 at 23° from [111] and 4.93 at 3° from [11−1], with a root mean square of 5.61. On their own k-mesh, these sums have 0.25 states per eV and atom at the Fermi level.", "The resistivity times λ is 13.0 × 10⁻¹⁶ Ω m² at 13° from [1−10], 15.7 at 16° from [111] and 19.3 at 5° from [11−1], with a harmonic mean of 15.6."]}, "run_times": {"this_property": ["r²SCAN single point with band energies, 24 runs (11 atoms, 252 k-points): from 14 s (bands at 190 k-points) to 41 s (bands at 522 k-points) on 16 vCPUs, summing to 12 min.", "BoltzTraP2, band interpolation and Boltzmann transport, 3 runs (11 atoms): from 18 s (5 bands, 190 irreducible k-points) to 30 s (6 bands, 1,522 irreducible k-points) on 4 vCPUs (AMD EPYC), summing to 71 s.", "BoltzTraP2, band interpolation and Boltzmann transport, 2 runs (11 atoms, 6 bands): 46 s (4,106 irreducible k-points) and 5.9 min (11,936 irreducible k-points) on 32 vCPUs (Intel Xeon).", "Together these used 6.7 vCPU-hours."]}}